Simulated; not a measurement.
{"formula": "NbS3", "space_group": "P-1", "property": "vacancy", "of": {"defect": "S vacancy", "site": ["S", "2i", 0.0244, 0.6229, 0.8127], "charge": 0}, "method": {"name": "r²SCAN+rVV10 supercell, relaxed in a fixed cell", "program": "dft", "known_error": "In 25 pure metals the vacancy's energy was 0.3 eV from the measured one on average and up to 1.1 eV off, and five vacancies other than O's in compounds with a gap were 0.2 to 1.1 eV too low; no alloy or metallic compound was checked, and of magnetic compounds only two oxides, whose O vacancies were 0.3 and 0.9 eV too high."}, "notes": ["It is in a supercell of 64 atoms that repeats every 11.4 Å.", "In the compound the chemical potential of S is at most its element's, and wherever it is lower, the vacancy costs less by as much.", "Only the neutral defect was calculated, though in a crystal with a gap a charged one may cost less.", "An element's sites are numbered in the order in which the structure lists them."], "caution": "The crystal's structure or ground state is in some doubt; see the notes after the results.", "structure": {"cell": {"a": 4.995, "b": 6.755, "c": 9.184, "alpha": 90.07, "beta": 97.19, "gamma": 90.02}, "sites": [["Nb", "2i", 0.2137, 0.0973, 0.3447], ["Nb", "2i", 0.2166, 0.6492, 0.3537], ["S", "2i", 0.0244, 0.6229, 0.8127], ["S", "2i", 0.0352, 0.133, 0.837], ["S", "2i", 0.26, 0.3661, 0.544], ["S", "2i", 0.2651, 0.8856, 0.5633], ["S", "2i", 0.3661, 0.8678, 0.1564], ["S", "2i", 0.3779, 0.3764, 0.1857]], "relaxed_in": "r²SCAN+rVV10", "starting_structure": "a calculated one from the Materials Project"}, "values": {"formation_energy_with_its_atom_put_in_its_element_eV": 0.85, "the_same_with_no_atom_moved_eV": 1.38, "element_as": "orthorhombic S₈ (space group Fddd)", "change_of_net_moment_muB": 0.0}, "ground_state": {"method": "r²SCAN+rVV10", "program": "dft", "energy_above_hull_meV_per_atom": 21, "magnetic_order": "none"}, "notes_on_the_results": {"notes": ["Of the sites that DFT relaxed, the cheapest is S1.", "Relaxing moves the nearest atom, S, by 0.72 Å inwards.", "The crystal's gap in r²SCAN+rVV10 is 0.47 eV, and the vacancy leaves no level deep in it, and no free electrons or holes.", "A learned potential (PET-OMat) gave DFT its first guesses, and found no other low minimum by pushing the atoms around this vacancy. From the undistorted crystal, DFT reached the same energy. Also relaxed: S6, 0.01 eV higher (its largest move is S's 0.89 Å); S2, 0.11 eV higher (its largest move is S's 0.43 Å); S5, 0.12 eV higher (its largest move is S's 0.39 Å). Further sites were relaxed only with that potential, which puts S4 and S3 higher, though it can misrank them.", "The remaining notes are on the crystal's structure and ground state.", "The crystal lies 21 meV per atom above another structure of this formula, one from the Materials Project in space group P2_1/m.", "In r²SCAN+rVV10, a gap as narrow as this crystal's is often half the real one, or less."]}, "run_times": {"this_property": ["The learned potential PET-OMat, relaxations of a supercell with a vacancy (63 atoms, 6 defect positions): 32 s on 16 vCPUs (AMD EPYC).", "r²SCAN+rVV10 relaxation in a fixed cell, 9 runs (8 k-points): from 29 s (63 atoms, 6 steps) to 60 s (63 atoms, 11 steps) on 16 vCPUs (AMD EPYC), summing to 6.8 min.", "r²SCAN+rVV10 single point, 25 runs: from 10 s (16 atoms, 144 k-points) to 68 s (63 atoms, 36 k-points) on 16 vCPUs (AMD EPYC), summing to 16 min.", "r²SCAN+rVV10 single point (16 atoms, 32 k-points): 10 s on 4 vCPUs (AMD EPYC).", "Together these used 6.1 vCPU-hours.", "Its runs, timed or not, include those on the perfect crystal, but not any shared ones behind its element's energy."]}}